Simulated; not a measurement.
{"material": "amorphous SiO₂/largely crystalline HfO₂ with an oxide layer of 75% Ge and 25% Ti", "family": "dipole layers between amorphous silica and largely crystalline hafnia", "design": {"dopant": "Ge", "codopant": "Ti", "share": 25}, "added_cations_1e14_per_cm2": {"Ge": 5.44, "Ti": 1.81}, "method": "Learned potentials made this structure. NEP89 quenched the two films, and PET-MAD relaxed them, and then, with every mass set to 25 u, melted the middle of the stack at 5000 K, held it at 3200 K for 4.5 ps, cooled it to 1400 K in 9 ps and then to 100 K, and relaxed it. r²SCAN at 500 eV (PAW, Γ point, dipole correction) then relaxed it for up to 12 steps, towards 0.12 eV/Å. Atoms tagged 0 stayed where the potentials put them, and those tagged 2 moved as one body. The undoped stacks' and crystalline oxides' values were calculated beforehand in the DFT code, with the same PAW files. A threshold shift is the vacuum step of a blank, which is the same stack with a layer of HfO₂, less this stack's.", "check_against_measurements": "This method missed its check: for six elements, differences between mean shifts were 0.32 V off, where 0.25 was allowed and predicting no change gives 0.44. That supports a large change's direction, and not its size. The other quantities are unchecked. No measured shift was compared for Ge. Measured with Ti alone, in other stacks: about +0.25 V for 1 nm of its oxide (Maeng et al., Applied Physics Letters 96, 082905, 2010).", "limits": "There is no silicon channel, gate metal or fixed charge, and the layer was put at the interface by hand. The potentials have no explicit long-range electrostatics. PET-MAD's energies favour large dipoles more than r²SCAN's do, so it probably exaggerates differences between layers. The slab's free faces can set its gap. The melt's height is fixed by an assumed volume for each oxide, which the added thickness mostly repeats.", "note": "This is one small glass. Its step scatters from glass to glass by 0.6 to 1.2 V, depending on the layer, so only the mean of many is a prediction. A state's shares are as the DFT code divides it among the atoms, and another division would give other shares.", "zero_of_the_shifts": "The blank only adds HfO₂ to HfO₂, which should shift nothing, yet its vacuum step lies 0.26 ± 0.05 V from that of the stack with no layer, for an unknown cause. So the zero of these shifts is unsure by about that much, and those from the blank were mostly more negative than the measured ones. This layer's mean shift is negative from the blank and positive from the stack with no layer, so the calculation doesn't show which way it moves a threshold.", "threshold_shift_of_all_cells_V": {"mean": -0.03, "standard_error": 0.064, "cells": 124, "mean_from_the_stack_with_no_layer": 0.237}, "r2SCAN": {"vacuum_step_hafnia_less_silica_eV": -2.369, "slab_gap_eV": 2.536, "highest_filled_state_shares": {"O": 0.95, "Si": 0.04, "Hf": 0.0, "Ge": 0.01, "Ti": 0.01}, "lowest_empty_state_shares": {"O": 0.19, "Si": 0.0, "Hf": 0.03, "Ge": 0.01, "Ti": 0.76}, "threshold_shift_V": 1.198, "largest_force_left_eV_per_angstrom": 0.103, "dopants": {"Ge": {"effective_coordination_number": 3.97, "oxygen_bond_angstrom": 1.75, "share_of_its_oxygens_on_Si": 0.3, "share_of_its_oxygens_on_Hf": 0.45}, "Ti": {"effective_coordination_number": 4.86, "oxygen_bond_angstrom": 1.932, "share_of_its_oxygens_on_Si": 0.2, "share_of_its_oxygens_on_Hf": 0.6}}, "Si_O_Si_bridges": 44, "oxygens_on_one_Si": 8, "O_O_bonds": 0}, "structure_from_the_learned_potentials": {"cell_angstrom": [10.5, 10.5, 29.0], "elements": "O O O O O Si Si O O O O O O O Si O O Si O O O Si Si Si Si O O Si O O O Si O Si O O O O O O O Si O O O Si O Si O O Si Si O O Si O Si O O Si Si O O O Si O Si O O Si O Si Hf Hf Hf Hf Hf O O O O Hf O O Hf O Hf Hf Hf O O O O Hf O Hf O O O O O O O O O O O O O O O Hf Hf O Hf O Hf O O O Hf O Hf O O O O Hf O Hf O Hf Hf Hf O O O O O O O O O Hf O O Ge O O Ti Ge O O Ge O O O Ge Ge O Ti O O O O Ge O O", "tags": "111011110011111000011110100010110000011011011000010000010010110001100001212121212122212122111222111222212211211212212212111122111111212212212211111111111111111111111111", "positions_angstrom": [[3.152, 8.318, 13.349], [2.354, 8.298, 10.76], [2.219, 4.618, 10.081], [6.349, 4.383, 5.806], [6.918, 9.016, 9.257], [3.078, 7.498, 11.952], [1.922, 4.719, 11.688], [4.587, 7.187, 11.427], [3.03, 7.819, 6.158], [0.044, 4.913, 8.536], [10.445, 0.148, 10.177], [8.234, 3.877, 11.988], [8.136, 10.254, 11.267], [6.088, 5.161, 11.615], [9.808, 9.654, 14.438], [4.617, 9.996, 6.326], [5.6, 1.878, 5.812], [1.66, 4.864, 8.593], [2.139, 3.711, 7.56], [2.074, 6.253, 12.157], [9.745, 0.572, 15.237], [6.696, 3.671, 11.51], [2.503, 9.201, 9.448], [7.954, 4.515, 6.07], [6.038, 6.641, 10.99], [3.749, 8.804, 8.507], [10.024, 2.492, 7.492], [2.183, 3.877, 5.939], [6.549, 2.998, 10.024], [4.959, 3.397, 7.885], [10.137, 9.837, 12.867], [9.626, 3.258, 11.476], [3.728, 3.622, 5.51], [8.817, 10.15, 6.206], [9.662, 0.844, 5.474], [1.021, 2.878, 5.344], [1.15, 9.013, 8.505], [5.951, 2.755, 12.622], [6.303, 6.51, 9.381], [2.187, 6.271, 7.997], [0.387, 4.175, 11.873], [3.55, 1.075, 11.098], [5.723, 0.973, 8.285], [9.348, 8.415, 9.872], [2.717, 0.185, 10.032], [6.803, 7.678, 8.357], [1.872, 5.429, 5.531], [10.202, 9.527, 8.989], [5.679, 7.827, 7.188], [2.824, 1.529, 12.446], [5.149, 3.364, 6.258], [10.038, 2.383, 5.864], [9.385, 9.998, 7.707], [8.171, 4.303, 7.686], [5.798, 0.552, 6.703], [4.114, 2.254, 10.113], [9.48, 3.697, 8.434], [8.848, 3.365, 5.324], [9.771, 1.78, 12.114], [4.233, 8.568, 6.993], [7.903, 8.832, 10.54], [9.385, 3.064, 9.889], [7.244, 10.468, 6.323], [8.555, 5.945, 5.554], [9.135, 7.288, 6.273], [2.991, 3.963, 12.616], [5.35, 2.375, 9.086], [8.223, 7.359, 7.632], [0.26, 7.228, 6.45], [1.817, 6.752, 6.486], [8.934, 8.699, 5.471], [9.659, 0.263, 11.604], [0.93, 1.273, 23.24], [5.146, 4.83, 19.647], [3.524, 3.023, 22.155], [2.668, 9.83, 17.836], [8.772, 6.523, 22.132], [4.13, 3.063, 19.999], [2.408, 4.772, 21.86], [3.73, 6.412, 20.053], [7.653, 4.774, 21.847], [5.182, 5.129, 16.081], [4.895, 3.027, 23.628], [7.337, 10.017, 23.665], [6.189, 1.271, 23.251], [8.983, 9.989, 19.927], [3.525, 6.525, 22.152], [8.09, 3.124, 17.873], [8.77, 10.023, 22.131], [2.081, 3.021, 23.676], [9.215, 4.864, 18.04], [1.6, 7.901, 17.332], [3.924, 8.161, 18.176], [6.19, 4.773, 23.248], [10.139, 3.023, 23.607], [0.934, 4.77, 23.242], [0.982, 9.616, 19.401], [6.194, 10.157, 19.876], [1.424, 4.933, 17.726], [4.934, 1.279, 21.67], [4.935, 8.273, 21.668], [7.338, 6.523, 23.663], [2.08, 6.523, 23.669], [3.999, 1.014, 17.677], [7.654, 8.272, 21.844], [10.181, 1.276, 21.65], [9.034, 1.248, 17.986], [1.027, 2.82, 19.524], [10.182, 8.277, 21.652], [6.87, 4.386, 18.855], [1.871, 1.587, 14.997], [6.191, 8.27, 23.247], [7.758, 6.446, 18.336], [7.338, 3.024, 23.665], [0.933, 8.274, 23.24], [10.37, 6.022, 15.713], [3.523, 10.026, 22.151], [4.894, 10.026, 23.623], [0.414, 8.696, 15.135], [2.079, 10.024, 23.672], [5.309, 1.759, 16.253], [6.929, 8.403, 18.233], [4.845, 1.223, 19.559], [6.274, 6.578, 19.787], [10.14, 6.524, 23.606], [4.894, 6.525, 23.628], [4.242, 5.122, 17.834], [5.309, 8.324, 19.595], [1.08, 0.725, 17.517], [2.685, 6.477, 18.311], [5.644, 8.492, 14.594], [0.051, 4.533, 19.537], [8.771, 3.024, 22.132], [10.478, 1.115, 19.431], [2.406, 1.275, 21.857], [10.182, 4.771, 21.654], [9.033, 3.012, 19.927], [2.409, 8.277, 21.859], [4.932, 4.778, 21.669], [9.494, 7.853, 17.802], [10.138, 10.029, 23.605], [7.653, 1.272, 21.854], [6.492, 1.68, 18.417], [7.571, 10.312, 18.421], [4.921, 0.262, 11.624], [6.672, 0.081, 16.386], [3.923, 8.263, 14.915], [1.056, 6.6, 19.647], [3.952, 6.595, 15.527], [2.922, 2.771, 14.023], [0.5, 1.493, 16.022], [7.227, 7.682, 11.488], [1.777, 4.149, 14.835], [0.109, 7.586, 16.437], [7.098, 0.323, 13.616], [10.204, 3.07, 16.408], [3.283, 9.484, 15.963], [0.739, 4.539, 16.121], [5.658, 1.071, 12.978], [6.819, 6.049, 16.614], [10.416, 8.082, 19.664], [4.693, 1.108, 14.449], [9.022, 6.676, 20.045], [4.283, 3.388, 15.392], [6.674, 3.257, 16.36], [6.883, 9.64, 14.894], [3.636, 10.09, 19.889], [8.432, 8.85, 14.829]]}, "structure_after_r2SCAN": {"cell_angstrom": [10.5, 10.5, 29.0], "elements": "O O O O O Si Si O O O O O O O Si O O Si O O O Si Si Si Si O O Si O O O Si O Si O O O O O O O Si O O O Si O Si O O Si Si O O Si O Si O O Si Si O O O Si O Si O O Si O Si Hf Hf Hf Hf Hf O O O O Hf O O Hf O Hf Hf Hf O O O O Hf O Hf O O O O O O O O O O O O O O O Hf Hf O Hf O Hf O O O Hf O Hf O O O O Hf O Hf O Hf Hf Hf O O O O O O O O O Hf O O Ge O O Ti Ge O O Ge O O O Ge Ge O Ti O O O O Ge O O", "tags": "111011110011111000011110100010110000011011011000010000010010110001100001212121212122212122111222111222212211211212212212111122111111212212212211111111111111111111111111", "positions_angstrom": [[3.118, 8.308, 13.231], [2.326, 8.232, 10.698], [2.227, 4.603, 10.068], [6.349, 4.383, 5.806], [6.897, 9.023, 9.24], [3.057, 7.436, 11.875], [1.94, 4.665, 11.671], [4.568, 7.111, 11.381], [3.03, 7.819, 6.158], [0.044, 4.913, 8.536], [10.449, 0.185, 10.122], [8.246, 3.824, 12.012], [8.112, 10.318, 11.17], [6.142, 5.148, 11.624], [9.756, 9.444, 14.236], [4.617, 9.996, 6.326], [5.6, 1.878, 5.812], [1.66, 4.864, 8.593], [2.139, 3.711, 7.56], [2.08, 6.192, 12.16], [9.663, 0.337, 15.063], [6.714, 3.642, 11.506], [2.492, 9.17, 9.419], [7.954, 4.515, 6.07], [6.048, 6.625, 10.979], [3.749, 8.804, 8.507], [10.024, 2.492, 7.492], [2.183, 3.877, 5.939], [6.545, 2.978, 10.023], [4.959, 3.397, 7.885], [10.115, 9.71, 12.692], [9.638, 3.224, 11.474], [3.728, 3.622, 5.51], [8.817, 10.15, 6.206], [9.662, 0.844, 5.474], [1.021, 2.878, 5.344], [1.15, 9.013, 8.505], [5.971, 2.685, 12.596], [6.327, 6.497, 9.378], [2.187, 6.271, 7.997], [0.408, 4.124, 11.866], [3.536, 1.04, 10.993], [5.723, 0.973, 8.285], [9.339, 8.433, 9.887], [2.678, 0.162, 9.965], [6.803, 7.678, 8.357], [1.872, 5.429, 5.531], [10.202, 9.527, 8.989], [5.679, 7.827, 7.188], [2.764, 1.429, 12.335], [5.149, 3.364, 6.258], [10.038, 2.383, 5.864], [9.385, 9.998, 7.707], [8.171, 4.303, 7.686], [5.798, 0.552, 6.703], [4.085, 2.256, 10.066], [9.48, 3.697, 8.434], [8.848, 3.365, 5.324], [9.798, 1.744, 12.117], [4.233, 8.568, 6.993], [7.881, 8.857, 10.518], [9.377, 3.059, 9.891], [7.244, 10.468, 6.323], [8.555, 5.945, 5.554], [9.135, 7.288, 6.273], [3.044, 3.876, 12.532], [5.347, 2.372, 9.071], [8.223, 7.359, 7.632], [0.26, 7.228, 6.45], [1.817, 6.752, 6.486], [8.934, 8.699, 5.471], [9.651, 0.259, 11.531], [0.852, 1.004, 22.978], [5.057, 4.568, 19.376], [3.446, 2.754, 21.893], [2.581, 9.605, 17.649], [8.694, 6.254, 21.869], [4.053, 2.806, 19.751], [2.33, 4.503, 21.597], [3.634, 6.124, 19.793], [7.575, 4.505, 21.585], [5.099, 4.92, 15.798], [4.817, 2.758, 23.366], [7.259, 9.748, 23.403], [6.111, 1.003, 22.989], [8.889, 9.747, 19.684], [3.447, 6.256, 21.89], [8.003, 2.876, 17.604], [8.692, 9.754, 21.868], [2.003, 2.752, 23.414], [9.13, 4.615, 17.781], [1.514, 7.65, 17.091], [3.829, 7.911, 17.957], [6.112, 4.504, 22.986], [10.061, 2.754, 23.344], [0.856, 4.502, 22.98], [0.881, 9.352, 19.175], [6.101, 9.9, 19.626], [1.327, 4.687, 17.47], [4.856, 1.01, 21.407], [4.857, 8.004, 21.406], [7.26, 6.254, 23.4], [2.002, 6.254, 23.406], [3.886, 0.787, 17.48], [7.576, 8.004, 21.582], [10.103, 1.008, 21.388], [8.936, 0.996, 17.737], [0.928, 2.579, 19.276], [10.104, 8.008, 21.39], [6.792, 4.138, 18.607], [1.815, 1.379, 14.844], [6.113, 8.002, 22.984], [7.669, 6.192, 18.087], [7.26, 2.755, 23.402], [0.855, 8.005, 22.977], [10.237, 5.797, 15.476], [3.445, 9.757, 21.889], [4.816, 9.757, 23.361], [0.362, 8.471, 14.904], [2.001, 9.755, 23.41], [5.212, 1.535, 16.072], [6.852, 8.151, 17.991], [4.765, 0.974, 19.314], [6.186, 6.317, 19.534], [10.062, 6.255, 23.344], [4.816, 6.256, 23.366], [4.175, 4.881, 17.561], [5.238, 8.066, 19.339], [0.986, 0.488, 17.316], [2.62, 6.218, 18.034], [5.617, 8.242, 14.445], [-0.042, 4.292, 19.276], [8.693, 2.755, 21.87], [10.369, 0.877, 19.184], [2.328, 1.006, 21.594], [10.104, 4.502, 21.392], [8.947, 2.751, 19.669], [2.331, 8.008, 21.596], [4.854, 4.509, 21.407], [9.414, 7.616, 17.558], [10.06, 9.76, 23.343], [7.575, 1.004, 21.591], [6.399, 1.448, 18.185], [7.482, 10.064, 18.185], [4.917, 0.229, 11.467], [6.596, -0.153, 16.186], [3.887, 8.096, 14.767], [0.986, 6.339, 19.394], [3.854, 6.412, 15.338], [2.842, 2.606, 13.877], [0.418, 1.267, 15.821], [7.193, 7.719, 11.478], [1.65, 3.969, 14.606], [0.026, 7.356, 16.187], [7.068, 0.15, 13.463], [10.087, 2.83, 16.182], [3.249, 9.308, 15.813], [0.592, 4.312, 15.888], [5.673, 0.978, 12.834], [6.732, 5.793, 16.379], [10.354, 7.809, 19.4], [4.668, 0.9, 14.269], [8.954, 6.4, 19.786], [4.163, 3.156, 15.262], [6.597, 3.006, 16.11], [6.833, 9.426, 14.69], [3.549, 9.833, 19.659], [8.379, 8.632, 14.597]]}, "run_times": ["melt and quench of 2 cells with the learned potential PET-MAD, 64 runs (168 atoms): 2,478 to 6,967 s each on 4 vCPUs (AMD EPYC, Intel Xeon).", "r²SCAN relaxation, 127 runs (168 atoms): 91 to 1,007 s each on 16 vCPUs (AMD EPYC, Intel Xeon).", "HSE06 single point, 4 runs (168 atoms): 656 to 1,028 s each on 16 vCPUs (AMD EPYC, Intel Xeon)."]}